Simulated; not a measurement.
{"series": "insertion in a surface bond, as the reaction changes (crystal: Si; face: (001)-2×1; cover of the other sites: Cl; at a surface Ge atom next to Si)", "what_changes": "the reaction", "about": "These values are gathered from the members' own records, and the series may have further members that aren't given here. A pair of members is compared in the methods that have both. The methods disagree on it if two put it in opposite orders, each by more than any stated margin, and it's otherwise too close to tell if one is within that margin. Signs are counted likewise. A percentage is null where the mean size is within the margin. Agreement between methods doesn't show that they're right.", "quantities": [{"quantity": "the barrier from the lowest earlier minimum on the surface to the saddle, in eV", "methods_and_checks": ["Plane-wave PAW DFT on slabs in the DFT code, with no zero-point terms. A learned potential proposed the structures, r²SCAN+rVV10 converged them, and any other method is a single point on those. This sort of step hasn't been checked against measurements. Where 17 of our saddles' energies from the gas were set against experiments, mostly for small molecules on silicon and metals, r²SCAN+rVV10 was off by 0.38 eV on average (70% of their mean size), and too low in 16. On the same structures the error was 0.30 eV (55%) in rev-vdW-DF2, 0.28 eV (51%) in RPBE. RPBE has no dispersion term, so can put a state that dispersion binds, as it does a large adsorbed molecule, far too high. The methods' agreement is therefore also counted without it. A value “on a cluster” is a hybrid's on the slab, corrected to the named method on a cluster that is cut from it, and so isn't independent of that hybrid's."], "members": [{"member": "GeH₂(g) + Cl* → GeH₂Cl*", "note": "Its own record lists a doubt.", "r²SCAN+rVV10": 0.07, "CCSD(T) on a cluster": 0.17, "HSE06-D3(BJ)": 0.12, "rev-vdW-DF2": 0.08, "RPBE": 0.04, "ωB97M-V": 0.18}, {"member": "SiCl₂(g) + Cl* → SiCl₃*", "r²SCAN+rVV10": 0.2, "CCSD(T) on a cluster": 0.4, "HSE06-D3(BJ)": 0.22, "rev-vdW-DF2": 0.24, "RPBE": 0.66, "ωB97M-V": 0.39}, {"member": "SiH₂(g) + Cl* → SiH₂Cl*", "note": "Its own record lists a doubt.", "r²SCAN+rVV10": 0.83, "HSE06-D3(BJ)": 0.88, "rev-vdW-DF2": 0.85, "RPBE": 0.7, "ωB97M-V on a cluster": 0.96}], "agreement": {"margin": 0.03, "all methods but CCSD(T) on a cluster and RPBE and ωB97M-V on a cluster": {"on_each_member's_sign": {"agree": 3, "disagree": 0}, "on_each_pair's_order": {"agree": 3, "disagree": 0}}, "all methods": {"on_each_member's_sign": {"agree": 3, "disagree": 0}, "on_each_pair's_order": {"agree": 3, "disagree": 0}}, "HSE06-D3(BJ) against r²SCAN+rVV10": {"on_each_member's_sign": {"agree": 3, "disagree": 0}, "on_each_pair's_order": {"agree": 3, "disagree": 0}, "mean_difference": 0.04, "mean_absolute_difference_as_percent_of_the_mean_size": 10.9, "mean_absolute_difference_in_changes_between_members_as_percent_of_their_mean_size": 3.9}, "rev-vdW-DF2 against r²SCAN+rVV10": {"on_each_member's_sign": {"agree": 3, "disagree": 0}, "on_each_pair's_order": {"agree": 3, "disagree": 0}, "mean_difference": 0.0233, "mean_absolute_difference_as_percent_of_the_mean_size": 6.4, "mean_absolute_difference_in_changes_between_members_as_percent_of_their_mean_size": 3.9}, "ωB97M-V against r²SCAN+rVV10": {"on_each_member's_sign": {"agree": 2, "disagree": 0}, "on_each_pair's_order": {"agree": 1, "disagree": 0}, "mean_difference": 0.15, "mean_absolute_difference_as_percent_of_the_mean_size": 111.1, "mean_absolute_difference_in_changes_between_members_as_percent_of_their_mean_size": 61.5}, "RPBE against r²SCAN+rVV10": {"on_each_member's_sign": {"agree": 3, "disagree": 0}, "on_each_pair's_order": {"agree": 3, "disagree": 0}, "mean_difference": 0.1, "mean_absolute_difference_as_percent_of_the_mean_size": 56.4, "mean_absolute_difference_in_changes_between_members_as_percent_of_their_mean_size": 77.6}, "CCSD(T) on a cluster against r²SCAN+rVV10": {"on_each_member's_sign": {"agree": 2, "disagree": 0}, "on_each_pair's_order": {"agree": 1, "disagree": 0}, "mean_difference": 0.15, "mean_absolute_difference_as_percent_of_the_mean_size": 111.1, "mean_absolute_difference_in_changes_between_members_as_percent_of_their_mean_size": 76.9}}}, {"quantity": "the largest rise on the whole way from the reactants to the products, any desorption included, in eV", "methods_and_checks": ["Plane-wave PAW DFT on slabs in the DFT code, with no zero-point terms. A learned potential proposed the structures, r²SCAN+rVV10 converged them, and any other method is a single point on those. This sort of step hasn't been checked against measurements. Where 17 of our saddles' energies from the gas were set against experiments, mostly for small molecules on silicon and metals, r²SCAN+rVV10 was off by 0.38 eV on average (70% of their mean size), and too low in 16. On the same structures the error was 0.30 eV (55%) in rev-vdW-DF2, 0.28 eV (51%) in RPBE. RPBE has no dispersion term, so can put a state that dispersion binds, as it does a large adsorbed molecule, far too high. The methods' agreement is therefore also counted without it. A value “on a cluster” is a hybrid's on the slab, corrected to the named method on a cluster that is cut from it, and so isn't independent of that hybrid's."], "members": [{"member": "GeH₂(g) + Cl* → GeH₂Cl*", "note": "Its own record lists a doubt.", "r²SCAN+rVV10": 0.07, "CCSD(T) on a cluster": 0.17, "HSE06-D3(BJ)": 0.12, "rev-vdW-DF2": 0.08, "RPBE": 0.21, "ωB97M-V": 0.18}, {"member": "SiCl₂(g) + Cl* → SiCl₃*", "r²SCAN+rVV10": 0.2, "CCSD(T) on a cluster": 0.4, "HSE06-D3(BJ)": 0.22, "rev-vdW-DF2": 0.24, "RPBE": 0.8, "ωB97M-V": 0.39}, {"member": "SiH₂(g) + Cl* → SiH₂Cl*", "note": "Its own record lists a doubt.", "r²SCAN+rVV10": 0.83, "HSE06-D3(BJ)": 0.88, "rev-vdW-DF2": 0.85, "RPBE": 0.7, "ωB97M-V on a cluster": 0.96}], "agreement": {"margin": 0.03, "all methods but CCSD(T) on a cluster and RPBE and ωB97M-V on a cluster": {"on_each_member's_sign": {"agree": 3, "disagree": 0}, "on_each_pair's_order": {"agree": 3, "disagree": 0}}, "all methods": {"on_each_member's_sign": {"agree": 3, "disagree": 0}, "on_each_pair's_order": {"agree": 2, "disagree": 1}}, "HSE06-D3(BJ) against r²SCAN+rVV10": {"on_each_member's_sign": {"agree": 3, "disagree": 0}, "on_each_pair's_order": {"agree": 3, "disagree": 0}, "mean_difference": 0.04, "mean_absolute_difference_as_percent_of_the_mean_size": 10.9, "mean_absolute_difference_in_changes_between_members_as_percent_of_their_mean_size": 3.9}, "rev-vdW-DF2 against r²SCAN+rVV10": {"on_each_member's_sign": {"agree": 3, "disagree": 0}, "on_each_pair's_order": {"agree": 3, "disagree": 0}, "mean_difference": 0.0233, "mean_absolute_difference_as_percent_of_the_mean_size": 6.4, "mean_absolute_difference_in_changes_between_members_as_percent_of_their_mean_size": 3.9}, "ωB97M-V against r²SCAN+rVV10": {"on_each_member's_sign": {"agree": 2, "disagree": 0}, "on_each_pair's_order": {"agree": 1, "disagree": 0}, "mean_difference": 0.15, "mean_absolute_difference_as_percent_of_the_mean_size": 111.1, "mean_absolute_difference_in_changes_between_members_as_percent_of_their_mean_size": 61.5}, "RPBE against r²SCAN+rVV10": {"on_each_member's_sign": {"agree": 3, "disagree": 0}, "on_each_pair's_order": {"agree": 2, "disagree": 1}, "mean_difference": 0.203, "mean_absolute_difference_as_percent_of_the_mean_size": 79.1, "mean_absolute_difference_in_changes_between_members_as_percent_of_their_mean_size": 96.1}, "CCSD(T) on a cluster against r²SCAN+rVV10": {"on_each_member's_sign": {"agree": 2, "disagree": 0}, "on_each_pair's_order": {"agree": 1, "disagree": 0}, "mean_difference": 0.15, "mean_absolute_difference_as_percent_of_the_mean_size": 111.1, "mean_absolute_difference_in_changes_between_members_as_percent_of_their_mean_size": 76.9}}}, {"quantity": "the saddle's energy from the gas, in eV", "methods_and_checks": ["Plane-wave PAW DFT on slabs in the DFT code, with no zero-point terms. A learned potential proposed the structures, r²SCAN+rVV10 converged them, and any other method is a single point on those. This sort of step hasn't been checked against measurements. Where 17 of our saddles' energies from the gas were set against experiments, mostly for small molecules on silicon and metals, r²SCAN+rVV10 was off by 0.38 eV on average (70% of their mean size), and too low in 16. On the same structures the error was 0.30 eV (55%) in rev-vdW-DF2, 0.28 eV (51%) in RPBE. RPBE has no dispersion term, so can put a state that dispersion binds, as it does a large adsorbed molecule, far too high. The methods' agreement is therefore also counted without it. A value “on a cluster” is a hybrid's on the slab, corrected to the named method on a cluster that is cut from it, and so isn't independent of that hybrid's."], "members": [{"member": "GeH₂(g) + Cl* → GeH₂Cl*", "note": "Its own record lists a doubt.", "r²SCAN+rVV10": -0.53, "CCSD(T) on a cluster": -0.28, "HSE06-D3(BJ)": -0.53, "rev-vdW-DF2": -0.46, "RPBE": 0.21, "ωB97M-V": -0.3}, {"member": "SiCl₂(g) + Cl* → SiCl₃*", "r²SCAN+rVV10": -0.12, "CCSD(T) on a cluster": 0.09, "HSE06-D3(BJ)": -0.19, "rev-vdW-DF2": -0.05, "RPBE": 0.8, "ωB97M-V": 0.05}, {"member": "SiH₂(g) + Cl* → SiH₂Cl*", "note": "Its own record lists a doubt.", "r²SCAN+rVV10": -1.08, "HSE06-D3(BJ)": -1.09, "rev-vdW-DF2": -0.98, "RPBE": -0.4, "ωB97M-V on a cluster": -0.7}], "agreement": {"margin": 0.03, "all methods but CCSD(T) on a cluster and RPBE and ωB97M-V on a cluster": {"on_each_member's_sign": {"agree": 2, "disagree": 1}, "on_each_pair's_order": {"agree": 3, "disagree": 0}}, "all methods": {"on_each_member's_sign": {"agree": 1, "disagree": 2}, "on_each_pair's_order": {"agree": 3, "disagree": 0}}, "HSE06-D3(BJ) against r²SCAN+rVV10": {"on_each_member's_sign": {"agree": 3, "disagree": 0}, "on_each_pair's_order": {"agree": 3, "disagree": 0}, "mean_difference": -0.0267, "mean_absolute_difference_as_percent_of_the_mean_size": 4.6, "mean_absolute_difference_in_changes_between_members_as_percent_of_their_mean_size": 7.3}, "rev-vdW-DF2 against r²SCAN+rVV10": {"on_each_member's_sign": {"agree": 3, "disagree": 0}, "on_each_pair's_order": {"agree": 3, "disagree": 0}, "mean_difference": 0.08, "mean_absolute_difference_as_percent_of_the_mean_size": 13.9, "mean_absolute_difference_in_changes_between_members_as_percent_of_their_mean_size": 3.1}, "ωB97M-V against r²SCAN+rVV10": {"on_each_member's_sign": {"agree": 1, "disagree": 1}, "on_each_pair's_order": {"agree": 1, "disagree": 0}, "mean_difference": 0.2, "mean_absolute_difference_as_percent_of_the_mean_size": 61.5, "mean_absolute_difference_in_changes_between_members_as_percent_of_their_mean_size": 14.6}, "RPBE against r²SCAN+rVV10": {"on_each_member's_sign": {"agree": 1, "disagree": 2}, "on_each_pair's_order": {"agree": 3, "disagree": 0}, "mean_difference": 0.78, "mean_absolute_difference_as_percent_of_the_mean_size": 135.3, "mean_absolute_difference_in_changes_between_members_as_percent_of_their_mean_size": 25.0}, "CCSD(T) on a cluster against r²SCAN+rVV10": {"on_each_member's_sign": {"agree": 1, "disagree": 1}, "on_each_pair's_order": {"agree": 1, "disagree": 0}, "mean_difference": 0.23, "mean_absolute_difference_as_percent_of_the_mean_size": 70.8, "mean_absolute_difference_in_changes_between_members_as_percent_of_their_mean_size": 9.8}}}, {"quantity": "the adsorption energy, in eV", "methods_and_checks": ["Plane-wave PAW DFT on slabs in the DFT code, with no zero-point terms. A learned potential proposed the structures, r²SCAN+rVV10 converged them, and any other method is a single point on those. This sort of step hasn't been checked against measurements. Where 17 of our saddles' energies from the gas were set against experiments, mostly for small molecules on silicon and metals, r²SCAN+rVV10 was off by 0.38 eV on average (70% of their mean size), and too low in 16. On the same structures the error was 0.30 eV (55%) in rev-vdW-DF2, 0.28 eV (51%) in RPBE. RPBE has no dispersion term, so can put a state that dispersion binds, as it does a large adsorbed molecule, far too high. The methods' agreement is therefore also counted without it. A value “on a cluster” is a hybrid's on the slab, corrected to the named method on a cluster that is cut from it, and so isn't independent of that hybrid's."], "members": [{"member": "GeH₂(g) + Cl* → GeH₂Cl*", "note": "Its own record lists a doubt.", "r²SCAN+rVV10": -0.6, "CCSD(T) on a cluster": -0.45, "HSE06-D3(BJ)": -0.65, "rev-vdW-DF2": -0.53, "RPBE": 0.17, "ωB97M-V": -0.48}, {"member": "SiCl₂(g) + Cl* → SiCl₃*", "r²SCAN+rVV10": -0.32, "CCSD(T) on a cluster": -0.31, "HSE06-D3(BJ)": -0.42, "rev-vdW-DF2": -0.3, "RPBE": 0.15, "ωB97M-V": -0.34}, {"member": "SiH₂(g) + Cl* → SiH₂Cl*", "note": "Its own record lists a doubt.", "r²SCAN+rVV10": -1.92, "HSE06-D3(BJ)": -1.97, "rev-vdW-DF2": -1.83, "RPBE": -1.1, "ωB97M-V on a cluster": -1.66}], "agreement": {"margin": 0.03, "all methods but CCSD(T) on a cluster and RPBE and ωB97M-V on a cluster": {"on_each_member's_sign": {"agree": 3, "disagree": 0}, "on_each_pair's_order": {"agree": 3, "disagree": 0}}, "all methods": {"on_each_member's_sign": {"agree": 1, "disagree": 2}, "on_each_pair's_order": {"agree": 2, "disagree": 0, "too_close_to_tell": 1}}, "HSE06-D3(BJ) against r²SCAN+rVV10": {"on_each_member's_sign": {"agree": 3, "disagree": 0}, "on_each_pair's_order": {"agree": 3, "disagree": 0}, "mean_difference": -0.0667, "mean_absolute_difference_as_percent_of_the_mean_size": 7.0, "mean_absolute_difference_in_changes_between_members_as_percent_of_their_mean_size": 3.1}, "rev-vdW-DF2 against r²SCAN+rVV10": {"on_each_member's_sign": {"agree": 3, "disagree": 0}, "on_each_pair's_order": {"agree": 3, "disagree": 0}, "mean_difference": 0.06, "mean_absolute_difference_as_percent_of_the_mean_size": 6.3, "mean_absolute_difference_in_changes_between_members_as_percent_of_their_mean_size": 4.4}, "ωB97M-V against r²SCAN+rVV10": {"on_each_member's_sign": {"agree": 2, "disagree": 0}, "on_each_pair's_order": {"agree": 1, "disagree": 0}, "mean_difference": 0.05, "mean_absolute_difference_as_percent_of_the_mean_size": 15.2, "mean_absolute_difference_in_changes_between_members_as_percent_of_their_mean_size": 50.0}, "RPBE against r²SCAN+rVV10": {"on_each_member's_sign": {"agree": 1, "disagree": 2}, "on_each_pair's_order": {"agree": 2, "disagree": 0, "too_close_to_tell": 1}, "mean_difference": 0.687, "mean_absolute_difference_as_percent_of_the_mean_size": 72.5, "mean_absolute_difference_in_changes_between_members_as_percent_of_their_mean_size": 21.9}, "CCSD(T) on a cluster against r²SCAN+rVV10": {"on_each_member's_sign": {"agree": 2, "disagree": 0}, "on_each_pair's_order": {"agree": 1, "disagree": 0}, "mean_difference": 0.08, "mean_absolute_difference_as_percent_of_the_mean_size": 17.4, "mean_absolute_difference_in_changes_between_members_as_percent_of_their_mean_size": 50.0}}}, {"quantity": "the reaction energy, in eV", "methods_and_checks": ["Plane-wave PAW DFT on slabs in the DFT code, with no zero-point terms. A learned potential proposed the structures, r²SCAN+rVV10 converged them, and any other method is a single point on those. This sort of step hasn't been checked against measurements. Where 17 of our saddles' energies from the gas were set against experiments, mostly for small molecules on silicon and metals, r²SCAN+rVV10 was off by 0.38 eV on average (70% of their mean size), and too low in 16. On the same structures the error was 0.30 eV (55%) in rev-vdW-DF2, 0.28 eV (51%) in RPBE. RPBE has no dispersion term, so can put a state that dispersion binds, as it does a large adsorbed molecule, far too high. The methods' agreement is therefore also counted without it. A value “on a cluster” is a hybrid's on the slab, corrected to the named method on a cluster that is cut from it, and so isn't independent of that hybrid's."], "members": [{"member": "GeH₂(g) + Cl* → GeH₂Cl*", "note": "Its own record lists a doubt.", "r²SCAN+rVV10": -2.24, "CCSD(T) on a cluster": -2.17, "HSE06-D3(BJ)": -2.26, "rev-vdW-DF2": -1.92, "RPBE": -1.23, "ωB97M-V": -2.08}, {"member": "SiCl₂(g) + Cl* → SiCl₃*", "r²SCAN+rVV10": -2.05, "CCSD(T) on a cluster": -2.03, "HSE06-D3(BJ)": -2.1, "rev-vdW-DF2": -1.66, "RPBE": -0.64, "ωB97M-V": -1.91}, {"member": "SiH₂(g) + Cl* → SiH₂Cl*", "note": "Its own record lists a doubt.", "r²SCAN+rVV10": -3.29, "HSE06-D3(BJ)": -3.3, "rev-vdW-DF2": -3.0, "RPBE": -2.6, "ωB97M-V on a cluster": -3.06}], "agreement": {"margin": 0.03, "all methods but CCSD(T) on a cluster and RPBE and ωB97M-V on a cluster": {"on_each_member's_sign": {"agree": 3, "disagree": 0}, "on_each_pair's_order": {"agree": 3, "disagree": 0}}, "all methods": {"on_each_member's_sign": {"agree": 3, "disagree": 0}, "on_each_pair's_order": {"agree": 3, "disagree": 0}}, "HSE06-D3(BJ) against r²SCAN+rVV10": {"on_each_member's_sign": {"agree": 3, "disagree": 0}, "on_each_pair's_order": {"agree": 3, "disagree": 0}, "mean_difference": -0.0267, "mean_absolute_difference_as_percent_of_the_mean_size": 1.1, "mean_absolute_difference_in_changes_between_members_as_percent_of_their_mean_size": 3.2}, "rev-vdW-DF2 against r²SCAN+rVV10": {"on_each_member's_sign": {"agree": 3, "disagree": 0}, "on_each_pair's_order": {"agree": 3, "disagree": 0}, "mean_difference": 0.333, "mean_absolute_difference_as_percent_of_the_mean_size": 13.2, "mean_absolute_difference_in_changes_between_members_as_percent_of_their_mean_size": 8.1}, "ωB97M-V against r²SCAN+rVV10": {"on_each_member's_sign": {"agree": 2, "disagree": 0}, "on_each_pair's_order": {"agree": 1, "disagree": 0}, "mean_difference": 0.15, "mean_absolute_difference_as_percent_of_the_mean_size": 7.0, "mean_absolute_difference_in_changes_between_members_as_percent_of_their_mean_size": 10.5}, "RPBE against r²SCAN+rVV10": {"on_each_member's_sign": {"agree": 3, "disagree": 0}, "on_each_pair's_order": {"agree": 3, "disagree": 0}, "mean_difference": 1.04, "mean_absolute_difference_as_percent_of_the_mean_size": 41.0, "mean_absolute_difference_in_changes_between_members_as_percent_of_their_mean_size": 58.1}, "CCSD(T) on a cluster against r²SCAN+rVV10": {"on_each_member's_sign": {"agree": 2, "disagree": 0}, "on_each_pair's_order": {"agree": 1, "disagree": 0}, "mean_difference": 0.045, "mean_absolute_difference_as_percent_of_the_mean_size": 2.1, "mean_absolute_difference_in_changes_between_members_as_percent_of_their_mean_size": 26.3}}}]}